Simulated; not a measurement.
{"formula": "Ni14IrGa", "space_group": "Amm2", "property": "Bader charges", "method": {"name": "r²SCAN, with Bader's analysis of the density", "program": "our DFT code", "known_error": "In our tests on over 100 crystals, our DFT code's and VASP's mean charges of an element differed by 0.01 e in the median, and by about 0.3 e at most, in perchlorates, where our DFT code's match a calculation with all the electrons."}, "notes": ["Sites are numbered by element in the order of the structure's list, and are given only where an element's atoms differ by 0.05 e or more.", "A Bader charge is not an oxidation state: in a salt it's usually smaller, and in an alloy it also counts how the atoms share the space.", "Our own script averages the atoms' charges, and gives any maximum of the density on a bond between two like atoms of a non-metal or metalloid to those atoms.", "Electrons between the atoms, as in an electride, count as an atom's unless the density has a maximum there.", "The values leave out spin–orbit coupling.", "The remaining notes are on the crystal's structure and ground state.", "r²SCAN can give a metal moments that are too large, or that the real one lacks, and can choose the wrong order."], "values": {"mean_charges_e": {"Ni": 0.01, "Ir": -0.71, "Ga": 0.55}, "charges_of_unlike_sites_e": {"Ni1": -0.05, "Ni2": 0.02, "Ni3": 0.05, "Ni4": 0.01, "Ni5": -0.01, "Ni6": 0.0, "Ni7": 0.02}, "mean_basin_volumes_Å3": {"Ni": 10.7, "Ir": 16.1, "Ga": 10.3}}, "structure": {"cell": {"a": 8.147, "b": 4.98, "c": 8.681}, "sites": [["Ni", "2a", 0, 0, 0.0005], ["Ni", "2a", 0, 0, 0.5], ["Ni", "4c", 0.2454, 0, 0.1653], ["Ni", "4c", 0.2464, 0, 0.6662], ["Ni", "4d", 0, 0.2505, 0.7493], ["Ni", "4e", 0.5, 0.2487, 0.0815], ["Ni", "8f", 0.2444, 0.2489, 0.9174], ["Ir", "2b", 0.5, 0, 0.3307], ["Ga", "2b", 0.5, 0, 0.8311]], "relaxed_in": "r²SCAN", "starting_structure": "a calculated one from the Alexandria database"}, "ground_state": {"method": "r²SCAN", "program": "our DFT code", "energy_above_hull_meV_per_atom": 38, "magnetic_order": "ferromagnetic"}, "run_times": {"this_property": ["Our DFT code, r²SCAN single point with Bader charges (16 atoms, 1,296 k-points, spin-polarised): 9.8 min on 16 vCPUs (Intel Xeon)."]}}